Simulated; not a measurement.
{"formula": "MgGa2SiAs4", "space_group": "I-42m", "property": "orbital make-up of the electronic states", "method": {"name": "r²SCAN, with Löwdin's projections of the states", "program": "our DFT code", "known_error": "In our tests on 61 crystals, our DFT code and VASP agreed within 0.05 eV on a centre and 1 point on a share nine times in ten, but another choice of orbitals often changes a share by 10 to 60% of itself, and typically moves a centre by 0.1 eV, or by 0.3 for an early metal's d and 0.7 for a metal's p."}, "notes": ["Our DFT code projects the states on free atoms' orbitals, made orthogonal by Löwdin's method, and our own script averages over energy, so counts and shares are approximate.", "A shell's centre is the mean energy of the middle 80% of its filled states, over all its element's atoms, and its marks are the means around their 10% and 90% points. Its count includes its share of the bonds, so a formally empty shell has one too.", "Energies are from the valence-band top, and states are counted down to −17 eV. A shell may have gaps between its marks, so its centre is a mean and needn't be a level. Weight in a distant band can pull a mark far out, and the centre too.", "The shares of the highest filled and the lowest empty state are means over any states that are degenerate with them. Those within 0.3 eV can differ, since a flatter band nearby can outweigh that state.", "The rest of the states lies in shells that aren't named, such as most elements' outer s, or in no orbital, as between the atoms. Most metals' empty p shells aren't projected on, so their neighbours' counts and shares take in part of that weight.", "The remaining notes are on the crystal's structure and ground state.", "The gap in r²SCAN is typically 20 to 30% too narrow, by our tests."], "structure": {"cell": {"a": 5.769, "c": 11.111}, "sites": [["Mg", "2a", 0, 0, 0], ["Ga", "4d", 0, 0.5, 0.25], ["Si", "2b", 0, 0, 0.5], ["As", "8i", 0.234, 0.234, 0.3751]], "relaxed_in": "r²SCAN", "starting_structure": "a calculated one from the Alexandria database"}, "values": {"filled_shells": {"Ga 4s": {"electrons_per_atom": 1.1, "centre_eV": -6.9, "lower_mark_eV": -11.7, "upper_mark_eV": -3.8}, "Ga 4p": {"electrons_per_atom": 1.9, "centre_eV": null, "lower_mark_eV": null, "upper_mark_eV": -1.3}, "Si 3p": {"electrons_per_atom": 2.4, "centre_eV": null, "lower_mark_eV": null, "upper_mark_eV": -1.9}, "As 4s": {"electrons_per_atom": 1.5, "centre_eV": -10.73, "lower_mark_eV": -12.3, "upper_mark_eV": -5.8}, "As 4p": {"electrons_per_atom": 3.9, "centre_eV": -2.62, "lower_mark_eV": -6.1, "upper_mark_eV": -0.7}}, "shares_within_0.3_eV_of_the_valence_band_top_percent": {"As 4p": 88, "Ga 4p": 6, "Si 3p": 2, "As 4s": 1, "the rest": 3}, "shares_within_0.3_eV_of_the_conduction_band_bottom_percent": {"Ga 4s": 36, "As 4s": 21, "As 4p": 18, "Ga 4p": 11, "Si 3p": 8, "the rest": 6}, "shares_of_the_highest_filled_state_percent": {"As 4p": 89, "Ga 4p": 7, "Si 3p": 1, "the rest": 3}, "shares_of_the_lowest_empty_state_percent": {"Ga 4s": 45, "As 4s": 27, "As 4p": 17, "the rest": 11}}, "ground_state": {"method": "r²SCAN", "program": "our DFT code", "energy_above_hull_meV_per_atom": 14, "magnetic_order": "none"}, "notes_on_the_results": {"notes": ["Part of Ga 4p lies far down, among the s bands, which pull its lower mark down to −11.3 eV, and can pull its centre too, which comes out at −4.47 eV, so neither is given as a value.", "Part of Si 3p lies far down, among the s bands, which pull its lower mark down to −11.0 eV, and can pull its centre too, which comes out at −4.78 eV, so neither is given as a value."]}, "run_times": {"this_property": ["Our DFT code, r²SCAN single point with density of states (8 atoms, 5×5×5 k-mesh, 11×11×11 k-mesh for the density of states): 17 s on 16 vCPUs (AMD EPYC)."]}}